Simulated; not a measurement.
{"formula": "InTe", "space_group": "I4/mcm", "property": "relaxed structure and formation energy", "method": {"name": "r²SCAN+rVV10", "program": "dft", "known_error": "On compounds with a large volume per atom in our tests, it missed measured formation enthalpies by 0.06 eV per atom and volumes by 1.7% on average. Its competing phases and elements may have used one too. Put on one zero, their energies agreed within 0.13 meV per atom in nine of ten, but about one magnetic run in fifty ended in another state."}, "notes": ["The values with spin–orbit coupling rest on a further run, with no atom moved. All the others leave it out.", "The hull is built from a list of measured and predicted phases of these elements, in the same method. Most of those were relaxed by a learned potential and then loosely by DFT, which in a few left the potential's cell as it was.", "A label such as In1 counts that element's sites, in the structure's order.", "The formation energy is relative to fcc In and trigonal Te.", "A real form can lie above another if it is made at high pressure or temperature. DFT can also misrank two forms, as r²SCAN puts rutile above anatase, and hcp Co above bcc."], "caution": "Some of these results are doubtful; see the notes after them.", "values": {"formation_energy_eV_per_atom": -0.371, "energy_above_hull_meV_per_atom": 67, "cohesive_energy_eV_per_atom": 2.95, "band_gap_eV": 0.0, "states_at_fermi_level_per_eV_per_atom": 0.02, "unenhanced_sommerfeld_coefficient_mJ_per_K2_per_mol_of_atoms": 0.06, "density_g_per_cm3": 6.28, "volume_Å3_per_atom": 32.05, "magnetic_order": "none", "formation_energy_with_spin_orbit_eV_per_atom": -0.364, "band_gap_with_spin_orbit_eV": 0.0, "states_at_fermi_level_with_spin_orbit_per_eV_per_atom": 0.02, "dimensions_of_bonding": 3, "is_polar": false, "nearest_neighbours_Å": {"In–Te": 2.83}, "neighbours": {"In1": "8 Te at 3.58 Å and 2 In at 3.58 Å", "In2": "4 Te at 2.83 Å [InTe₄ tetrahedron, angles 101 to 114°]", "Te": "6 In (2 at 2.83 and 4 at 3.58 Å, the nearest two 79° apart)"}, "lowest_mixture_of_other_formulas": [{"formula": "In4Te3", "space_group": "Pnnm", "share_of_atoms": 0.553, "formation_energy_eV_per_atom": -0.377, "structure_is_from": "the Materials Project"}, {"formula": "In7Te10", "space_group": "R32", "share_of_atoms": 0.447, "formation_energy_eV_per_atom": -0.424, "structure_is_from": "the Materials Project"}], "energy_above_that_mixture_meV_per_atom": 27}, "measured": ["The measured enthalpy of formation is −0.369 eV per atom, at 298 K, by direct synthesis calorimetry, taken here to be of the form with space group I4/mcm (Lavut et al., The Journal of Chemical Thermodynamics, 1994).", "The measured hole mass is 2 mₑ, along c, the heavy mass, along the chains, by angle-resolved photoemission (Kremer et al., Physical Review Materials, 2023).", "The measured hole mass is 0.2 mₑ, in the basal plane, the light mass, perpendicular to the chains, by angle-resolved photoemission (Kremer et al., Physical Review Materials, 2023).", "The measured bulk modulus is 28.7 GPa, from a Birch–Murnaghan equation of state (quoted by Bandura et al., European Journal of Inorganic Chemistry, 2020).", "The measured Debye temperature is 169 K, from the low-temperature heat capacity, on a single crystal (Misra et al., Physical Review Research, 2020).", "The measured melting point is 968 K (quoted by Lavut et al., The Journal of Chemical Thermodynamics, 1994).", "The measured heat capacity is 25.34 J/(K·mol of atoms), at 298 K, by adiabatic calorimetry (from the paper “The heat capacity and thermodyamic properties of InTe in the temperature range 15-600 K”).", "The measured standard entropy is 51.1 J/(K·mol of atoms), at 298 K, by adiabatic calorimetry (from the paper “The heat capacity and thermodyamic properties of InTe in the temperature range 15-600 K”).", "The measured thermal conductivity of the lattice is 1.2 W/(m K), along c, at 300 K, on a single crystal (Misra et al., Physical Review Research, 2020).", "A measured enthalpy of formation is usually for about 298 K, and from the elements in their standard states. It includes zero-point motion and the heat that the compound and its elements take up from 0 K, which a calculated formation energy leaves out.", "Measured: band gap 0.4 eV (tetragonal TlSe-type, 77 K, scanning tunnelling spectroscopy).", "Measured: band gap 0.22 eV (polycrystal, optical absorption).", "Measured: density 6.29 g/cm³ (tetragonal).", "Measured: formation enthalpy -17.2 kcal/mol (298 K).", "Measured: formation enthalpy -71.2 kJ/mol (298.15 K, direct synthesis in a calorimetric bomb).", "Measured: formation enthalpy -17.2 kcal/mol, or -0.373 eV/atom (298 K).", "Measured on InTe (Fm-3m): volume 29.22 Å³/atom (diffraction)."], "structure": {"cell": {"a": 8.464, "c": 7.159}, "sites": [["In", "4a", 0, 0, 0.25], ["In", "4b", 0, 0.5, 0.25], ["Te", "8h", 0.1827, 0.6827, 0]], "relaxed_in": "r²SCAN+rVV10", "before_relaxation": {"source": "a calculated one from the Materials Project", "space_group": "I4/mcm", "cell": {"a": 8.618, "c": 7.201}, "sites": [["In", "4a", 0, 0, 0.25], ["In", "4b", 0, 0.5, 0.25], ["Te", "8h", 0.1792, 0.6792, 0]]}}, "notes_on_the_results": {"notes": ["A learned potential took the relaxation's first steps, and DFT finished it. Its relaxation looked for no distortion of lower symmetry, except any that an order of spins or orbitals brings. A separate calculation of its harmonic phonons, in the same method, gave an imaginary mode. That may mean that the crystal would distort at 0 K, but in a metal or a magnet it can also be only an error of that calculation. These values are for the structure as given.", "The states at the Fermi level are averaged over about 0.1 eV. Its bands overlap so little that this average may be what gives it most of them, so they and the Sommerfeld coefficient are only rough.", "Through its 8 Te, In1 shares faces with 2 In, edges with 8 In, and corners with 16 In. Through its 4 Te, In2 shares edges with 6 In, and corners with 8 In (In–Te–In 119°).", "The crystal lies 67 meV per atom above another structure of this formula, one built by analogy with a form of InSe, in space group R3m. That structure has a formation energy of −0.439 eV per atom and 35.7 Å³ per atom, and is listed with 4 atoms in its primitive cell. On its own mesh of k-points, that structure's gap is 0.7 eV in r²SCAN+rVV10 (a full calculation, which looks between those k-points, may find it up to 1 eV narrower, or closed).", "The relaxed crystal is itself among the listed phases, one from the Materials Project, and the Materials Project or the COD lists a sample in its space group.", "No moments survive from a start with parallel spins.", "It has no gap, as the valence and conduction bands overlap, by at least 0.07 eV.", "With spin–orbit coupling it has no gap, as the valence and conduction bands overlap by at least 0.06 eV. Without it there is none, as they overlap by at least 0.07 eV. The two overlaps come from different k-points, so a change in them needn't all be the coupling's.", "Its bands, in r²SCAN+rVV10, touch or overlap only slightly, and that functional can close a real gap."]}, "run_times": {"relaxation_and_ground_state": ["r²SCAN+rVV10 single point, 3 runs (8 atoms): from 6 s (45 k-points, light settings) to 11 s (32 k-points, spin-polarised) on 4 vCPUs, summing to 24 s.", "r²SCAN+rVV10 relaxation (8 atoms, 4×4×4 k-mesh, 6 steps): 14 s on 4 vCPUs (AMD EPYC).", "r²SCAN+rVV10 relaxation, 2 runs (8 atoms): 8 s (7×7×7 k-mesh, 3 steps) and 9 s (192 k-points, 5 steps) on 16 vCPUs (AMD EPYC).", "r²SCAN+rVV10 single point with band energies, 2 runs (8 atoms, 192 k-points): 9 s (bands at 86 k-points) and 13 s (bands at 263 k-points) on 16 vCPUs (AMD EPYC).", "r²SCAN+rVV10 single point with band energies, 2 runs (8 atoms, 192 k-points, bands at 10 k-points): 10 to 11 s each on 4 vCPUs (AMD EPYC).", "r²SCAN+rVV10 single point with density of states (8 atoms, 5×5×5 k-mesh, 10×10×10 k-mesh for the density of states): 16 s on 16 vCPUs (Intel Xeon).", "r²SCAN+rVV10+SOC single point with density of states (8 atoms, 5×5×5 k-mesh, 10×10×10 k-mesh for the density of states): 2.3 min on 16 vCPUs (Intel Xeon).", "r²SCAN+rVV10+SOC single point with band energies (8 atoms, 5×5×5 k-mesh, bands at 11 k-points): 10 s on 16 vCPUs (AMD EPYC).", "Together these used 58 vCPU-minutes."]}}